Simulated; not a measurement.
{"formula": "BaMo3(BO3)4", "space_group": "C2", "property": "a calculation that gave no result", "of": {"calculation": "the phonons' Boltzmann equation", "settings": {"functional": "r2SCAN+U", "temperature": 300, "grain": 100}}, "method": {"name": "the phonons' Boltzmann equation, for the crystal as relaxed in r²SCAN+U (U = 2.7 eV on Mo)", "program": "dft"}, "notes": ["The remaining notes are on the crystal's structure and ground state.", "The gap in r²SCAN+U may be too narrow, but a U on Mo or W can also open a gap in a crystal that is really a metal.", "r²SCAN+U can choose the wrong magnetic order, or give one to a crystal that really has none.", "With a U, an order of the d orbitals can distort a crystal far more than it really does."], "caution": "Some of these results are doubtful; see the notes after them.", "structure": {"cell": {"a": 7.881, "b": 9.833, "c": 6.368, "beta": 111.31}, "sites": [["Ba", "2a", 0, 0, 0], ["Mo", "2a", 0, 0.4409, 0], ["Mo", "4c", 0.2229, 0.7763, 0.5573], ["B", "2b", 0, 0.0587, 0.5], ["B", "2b", 0, 0.4984, 0.5], ["B", "4c", 0.2203, 0.7189, 0.0646], ["O", "2b", 0, 0.6378, 0.5], ["O", "2b", 0, 0.9166, 0.5], ["O", "4c", 0.0631, 0.4276, 0.354], ["O", "4c", 0.0894, 0.1226, 0.3826], ["O", "4c", 0.1797, 0.7887, 0.2196], ["O", "4c", 0.182, 0.5832, 0.0175], ["O", "4c", 0.1992, 0.2897, 0.07]], "relaxed_in": "r²SCAN+U (U = 2.7 eV on Mo)", "starting_structure": "a calculated one from the Alexandria database"}, "ground_state": {"method": "r²SCAN+U", "program": "dft", "energy_above_hull_meV_per_atom": 66, "magnetic_order": "antiferromagnetic"}, "notes_on_the_results": {"notes": ["Those differ slightly, which adds to the error of any difference between the runs, and can by itself fail a check.", "The conductivity isn't settled, since in 1 of the first 2 pairs of displaced supercells the electrons settled with other magnetic moments than the crystal's at rest.", "The remaining notes are on the crystal's structure and ground state.", "The crystal's relaxation began in space group R32 with 20 atoms in the primitive cell, and didn't keep that symmetry.", "Against the structure on which the magnetic orders were first compared, the lowest one's relaxation shifts atoms by up to 0.11 Å.", "A U works against bonds between atoms of Mo or W, and favours moments in their place. In this crystal, atoms of Mo or W have moments, and their polyhedra share edges or faces. Not all such neighbours really bond. But if these do, their moments, their couplings and the gap may be false, and a form with shorter bonds may be more stable. An oxide may also seem much more stable than it is: of 36 with such moments, the U lowered the energy above the hull in 28, and by over 100 meV per atom in 11."]}, "run_times": {"this_calculation": ["Drawing of randomly displaced supercells: 5 s on 4 vCPUs (AMD EPYC).", "r²SCAN+U single point, 3 runs (spin-polarised): from 85 s (120 atoms, 2×2×2 k-mesh) to 10 min (200 atoms, 6 k-points) on 16 vCPUs, summing to 16 min.", "r²SCAN+U single point, with its SCF unconverged (120 atoms, 2×2×2 k-mesh, spin-polarised): 20 min on 16 vCPUs (AMD EPYC).", "r²SCAN+U single point (120 atoms, 2×2×2 k-mesh, spin-polarised): 31 min on 32 vCPUs (AMD EPYC).", "Together these used 26 vCPU-hours."]}}